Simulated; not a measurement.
{"formula": "CuUCl6", "space_group": "C2/m", "property": "magnetic ordering temperature, exchange couplings and magnons", "method": {"name": "r²SCAN+U+rVV10 (U = 3 eV on Cu) fit to collinear orders' energies, with a classical Monte Carlo", "program": "The DFT code and UppASD 6.0.2", "known_error": "Our tests had too few crystals with such spins to give its error."}, "notes": ["These values belong to the calculated collinear order, which may well not be the real one, and another order would have others.", "The couplings are from the energies of collinear orders, with the relaxed crystal held. 16 runs were made, in cells of up to 32 atoms. The k-meshes have 12 to 32 points.", "The Curie–Weiss temperature is much rougher than an ordering temperature, and can have the wrong sign where couplings compete.", "With the same couplings, quantum spins S would have mean-field and Curie–Weiss temperatures (S + 1)/S times as large as these classical ones.", "With a U the couplings and magnons may still be too strong. Classical spins order too low, which can hide that in the temperature.", "The remaining notes are on the crystal's structure and ground state.", "The crystal lies 15 meV per atom above another structure of this formula, one built by analogy with a form of RbUCl₆, in space group Cm.", "A partly filled 5f shell has several states in r²SCAN, and a calculation can end in one that is up to 0.1 eV per atom above the lowest, with another gap and another ranking of the magnetic orders. In our tests against measurement, r²SCAN bound uranium's fluorides and chlorides too strongly, by 0.06 to 0.24 eV per atom, and most at its highest valences.", "The ground state's moments on uranium are the spins alone, without the orbital moments that spin–orbit coupling brings. The real moments on uranium, and their order, may be quite different, or they may vanish.", "r²SCAN puts the filled 5f levels of uranium too high and the empty ones too low, so the real gap may be much wider than r²SCAN's, as it was by 1.5 to 2 eV in our tests of three dioxides.", "With spin–orbit coupling a gap in r²SCAN+U+rVV10 is usually too narrow, so it needn't be nearer the real one than the gap without.", "r²SCAN+U+rVV10 can choose the wrong magnetic order, or give one to a crystal that really has none."], "caution": "Some of these results are doubtful; see the notes after them.", "structure": {"cell": {"a": 6.241, "b": 11.01, "c": 6.239, "beta": 110.77}, "sites": [["Cu", "2a", 0, 0, 0], ["U", "2d", 0, 0.5, 0.5], ["Cl", "4i", 0.2549, 0, 0.7445], ["Cl", "8j", 0.2428, 0.1614, 0.2422]], "relaxed_in": "r²SCAN+U+rVV10 (U = 3 eV on Cu)", "starting_structure": "a calculated one from the Alexandria database"}, "values": {"curie_temperature_K": null}, "ground_state": {"method": "r²SCAN+U+rVV10", "program": "dft", "energy_above_hull_meV_per_atom": 15, "magnetic_order": "ferromagnetic", "kind_of_order_is_decided_in_this_method": false}, "notes_on_the_results": {"notes": ["Because of the f moments of U, none of the figures below is given as a value.", "They are fitted to E = −Σ J e·e over pairs of unit vectors, so a positive J favours parallel spins. There are 5 couplings, out to 8.1 Å, which take in those of longer bonds. The fit misses the energies by 0.01 meV per spin, where those energies span 0.58 meV per spin. The spins are U 1.0 μB, by the orders' net moments. Spin–orbit coupling is left out, and the functional describes the f moments of U badly, so what follows may be far from the truth.", "The chief couplings in meV, each with the first atom's number of such neighbours: U–U +0.14 (4 at 6.24 Å), +0.02 (4 at 6.33 Å), +0.02 (2 at 7.09 Å), −0.01 (4 at 8.07 Å).", "All of one atom's couplings add up to: U +0.64 meV.", "In the model this order is stable against every small turn, so no spiral, canting or other order lies lower.", "In a classical Monte Carlo (UppASD) it orders at 1.5 K, against 2.5 K in mean field. The Curie–Weiss temperature is +2.5 K for these classical spins.", "Magnons, by UppASD's linear spin-wave theory without anisotropy: their band is 2.3 meV wide, and the stiffness D of ħω = Dq² is 4.5 meV Å², the geometric mean of three principal values that run from 0.73 to 15. That is an exchange stiffness A of 0.01 pJ/m.", "The remaining notes are on the crystal's structure and ground state.", "The magnetic order is undecided, since the lowest states are too close to rank with confidence."]}, "run_times": {"this_property": ["r²SCAN+U+rVV10 single point, 6 runs (16 atoms, 24 k-points, spin-polarised): 95 s to 2.2 min each on 4 vCPUs (Intel Xeon), summing to 12 min.", "r²SCAN+U+rVV10 single point, 10 runs (spin-polarised): from 22 s (16 atoms, 32 k-points) to 1.8 min (32 atoms, 12 k-points) on 16 vCPUs, summing to 10 min.", "UppASD, classical Heisenberg Monte Carlo temperature scan with the model's ground state and spin waves (1 spin and 7 couplings per cell, supercells of some thousands of spins): 20 s on 16 vCPUs (AMD EPYC).", "Together these used 3.6 vCPU-hours."]}}